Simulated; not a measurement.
{"formula": "O", "space_group": "P4_2/mnm", "property": "band gap", "method": {"name": "HSE06, without phonons or spin–orbit coupling", "program": "dft", "known_error": "In our tests on crystals of molecules or rare-gas atoms, HSE06's gap was 2 to 4.6 eV narrower than our G₀W₀'s and 3.8 narrower than one measured band gap, though 0.3 above one edge of absorption."}, "notes": ["Whether the gap is direct is judged in the zone of the magnetic cell, which is twice as large as the crystal's primitive cell and folds its bands.", "The remaining notes are on the crystal's structure and ground state.", "r²SCAN+rVV10 can choose the wrong magnetic order, or give one to a crystal that really has none."], "caution": "The crystal's structure or ground state is in some doubt; see the notes after the results.", "values": {"band_gap_eV": 4.45, "gap_type": "indirect", "least_direct_gap_eV": 4.5, "sizes_of_the_largest_moments_within_atomic_spheres_μB": {"O": 0.56}}, "structure": {"cell": {"a": 4.602, "c": 2.813}, "sites": [["O", "4f", 0.0925, 0.0925, 0]], "relaxed_in": "r²SCAN+rVV10", "starting_structure": "a calculated one from the Materials Project"}, "ground_state": {"method": "r²SCAN+rVV10", "program": "dft", "energy_above_hull_meV_per_atom": 0, "band_gap_eV": 2.61, "magnetic_order": "antiferromagnetic"}, "notes_on_the_results": {"notes": ["The remaining notes are on the crystal's structure and ground state.", "The crystal's relaxation began in space group P4_12_12 with 8 atoms in the primitive cell, and ended within 0.03 Å of the higher symmetry of space group P4_2/mnm.", "In its magnetic order, a distortion shifts atoms by up to 0.08 Å, which is averaged out in the structure that is given."]}, "run_times": {"this_property": ["HSE06 single point with band energies (8 atoms, 64 k-points, bands at 2 k-points, spin-polarised): 17 s on 16 vCPUs (Intel Xeon)."]}}